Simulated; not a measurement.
{"series": "One layer on MoSi₂N₄, antiparallel, on a common lattice", "what_changes": "the upper layer", "about": "These values are gathered from the members' own records, and the series may have further members that aren't given here. A pair of members is compared in the methods that have both. The methods disagree on it if two put it in opposite orders, each by more than any stated margin, and it's otherwise too close to tell if one is within that margin. Signs are counted likewise. A percentage is null where the mean size is within the margin. Agreement between methods doesn't show that they're right.", "quantities": [{"quantity": "the size of the change in the potential's step between the two hollow stackings, in mV", "methods_and_checks": ["Plane-wave PAW DFT in VASP, for free-standing layers with static nuclei, each in its method's own structure. Any values in HSE06 or the RPA are instead single points on the r²SCAN+rVV10 structures. Each layer's type of structure is assumed, and it may never have been made in that form. r²SCAN+rVV10's steps are 10% off measured ones in bilayers and 20% in thicker stacks, for BN and dichalcogenides. It puts MoS₂'s above those of WS₂, MoSe₂ and WSe₂, where the one study of all four puts it lowest. Barriers, binding energies and gaps weren't checked against measurements, and the one wall's width that was is 51% too large. "], "members": [{"member": "MoSiGeN₄ (N–Ge–N–Mo–N–Si–N from the bottom)", "r²SCAN+rVV10": 80.8, "LDA": 99.3, "HSE06-D3(BJ)": 81.0}, {"member": "MoSiGeN₄ (N–Si–N–Mo–N–Ge–N from the bottom)", "r²SCAN+rVV10": 1.2, "LDA": 0.8, "HSE06-D3(BJ)": 0.8}, {"member": "WSiGeN₄ (N–Ge–N–W–N–Si–N from the bottom)", "r²SCAN+rVV10": 82.1, "LDA": 100.5, "HSE06-D3(BJ)": 81.7}, {"member": "WSiGeN₄ (N–Si–N–W–N–Ge–N from the bottom)", "r²SCAN+rVV10": 0.8, "LDA": 0.3, "HSE06-D3(BJ)": 0.6}, {"member": "WSi₂N₄", "r²SCAN+rVV10": 0.0, "LDA": 0.4, "HSE06-D3(BJ)": 0.3}], "agreement": {"margin": 1.0, "all methods": {"on_each_member's_sign": {"agree": 2, "disagree": 0, "too_close_to_tell": 3}, "on_each_pair's_order": {"agree": 6, "disagree": 0, "too_close_to_tell": 4}}, "LDA against r²SCAN+rVV10": {"on_each_member's_sign": {"agree": 2, "disagree": 0, "too_close_to_tell": 3}, "on_each_pair's_order": {"agree": 7, "disagree": 0, "too_close_to_tell": 3}, "mean_difference": 7.28, "mean_absolute_difference_as_percent_of_the_mean_size": 23.2, "mean_absolute_difference_in_changes_between_members_as_percent_of_their_mean_size": 23.3}, "HSE06-D3(BJ) against r²SCAN+rVV10": {"on_each_member's_sign": {"agree": 2, "disagree": 0, "too_close_to_tell": 3}, "on_each_pair's_order": {"agree": 6, "disagree": 0, "too_close_to_tell": 4}, "mean_difference": -0.1, "mean_absolute_difference_as_percent_of_the_mean_size": 0.9, "mean_absolute_difference_in_changes_between_members_as_percent_of_their_mean_size": 0.8}}}, {"quantity": "the barrier to sliding out of the lower hollow, in meV per cell"}, {"quantity": "the binding energy, in meV/Å²"}, {"quantity": "the spacing in the lower hollow, in Å", "methods_and_checks": ["Plane-wave PAW DFT in VASP, for free-standing layers with static nuclei, each in its method's own structure. Any values in HSE06 or the RPA are instead single points on the r²SCAN+rVV10 structures. Each layer's type of structure is assumed, and it may never have been made in that form. r²SCAN+rVV10's steps are 10% off measured ones in bilayers and 20% in thicker stacks, for BN and dichalcogenides. It puts MoS₂'s above those of WS₂, MoSe₂ and WSe₂, where the one study of all four puts it lowest. Barriers, binding energies and gaps weren't checked against measurements, and the one wall's width that was is 51% too large. "], "members": [{"member": "MoSiGeN₄ (N–Ge–N–Mo–N–Si–N from the bottom)", "r²SCAN+rVV10": 2.841, "LDA": 2.799}, {"member": "MoSiGeN₄ (N–Si–N–Mo–N–Ge–N from the bottom)", "r²SCAN+rVV10": 2.886, "LDA": 2.832}, {"member": "MoSi₂N₄", "r²SCAN+rVV10": 2.902, "LDA": 2.854}, {"member": "WSiGeN₄ (N–Ge–N–W–N–Si–N from the bottom)", "r²SCAN+rVV10": 2.843, "LDA": 2.802}, {"member": "WSiGeN₄ (N–Si–N–W–N–Ge–N from the bottom)", "r²SCAN+rVV10": 2.883, "LDA": 2.829}, {"member": "WSi₂N₄", "r²SCAN+rVV10": 2.899, "LDA": 2.853}], "agreement": {"margin": 0.005, "all methods": {"on_each_member's_sign": {"agree": 6, "disagree": 0}, "on_each_pair's_order": {"agree": 12, "disagree": 0, "too_close_to_tell": 3}}, "LDA against r²SCAN+rVV10": {"on_each_member's_sign": {"agree": 6, "disagree": 0}, "on_each_pair's_order": {"agree": 12, "disagree": 0, "too_close_to_tell": 3}, "mean_difference": -0.0475, "mean_absolute_difference_as_percent_of_the_mean_size": 1.7, "mean_absolute_difference_in_changes_between_members_as_percent_of_their_mean_size": 21.6}}}, {"quantity": "the gap in the hollow that is lower in r²SCAN+rVV10, in eV", "methods_and_checks": ["Plane-wave PAW DFT in VASP, for free-standing layers with static nuclei, each in its method's own structure. Any values in HSE06 or the RPA are instead single points on the r²SCAN+rVV10 structures. Each layer's type of structure is assumed, and it may never have been made in that form. r²SCAN+rVV10's steps are 10% off measured ones in bilayers and 20% in thicker stacks, for BN and dichalcogenides. It puts MoS₂'s above those of WS₂, MoSe₂ and WSe₂, where the one study of all four puts it lowest. Barriers, binding energies and gaps weren't checked against measurements, and the one wall's width that was is 51% too large. "], "members": [{"member": "MoSiGeN₄ (N–Ge–N–Mo–N–Si–N from the bottom)", "r²SCAN+rVV10": 1.056, "LDA": 0.891, "HSE06": 1.494}, {"member": "MoSiGeN₄ (N–Si–N–Mo–N–Ge–N from the bottom)", "r²SCAN+rVV10": 1.643, "LDA": 1.49, "HSE06": 2.082}, {"member": "MoSi₂N₄", "r²SCAN+rVV10": 1.859, "LDA": 1.689, "HSE06": 2.335}, {"member": "WSiGeN₄ (N–Ge–N–W–N–Si–N from the bottom)", "r²SCAN+rVV10": 1.654, "LDA": 1.426, "HSE06": 2.141}, {"member": "WSiGeN₄ (N–Si–N–W–N–Ge–N from the bottom)", "r²SCAN+rVV10": 1.447, "LDA": 1.335, "HSE06": 1.809}, {"member": "WSi₂N₄", "r²SCAN+rVV10": 1.649, "LDA": 1.516, "HSE06": 2.059}], "agreement": {"margin": 0.02, "all methods": {"on_each_member's_sign": {"agree": 6, "disagree": 0}, "on_each_pair's_order": {"agree": 12, "disagree": 3}}, "LDA against r²SCAN+rVV10": {"on_each_member's_sign": {"agree": 6, "disagree": 0}, "on_each_pair's_order": {"agree": 12, "disagree": 0, "too_close_to_tell": 3}, "mean_difference": -0.16, "mean_absolute_difference_as_percent_of_the_mean_size": 10.3, "mean_absolute_difference_in_changes_between_members_as_percent_of_their_mean_size": 15.1}, "HSE06 against r²SCAN+rVV10": {"on_each_member's_sign": {"agree": 6, "disagree": 0}, "on_each_pair's_order": {"agree": 12, "disagree": 0, "too_close_to_tell": 3}, "mean_difference": 0.435, "mean_absolute_difference_as_percent_of_the_mean_size": 28.1, "mean_absolute_difference_in_changes_between_members_as_percent_of_their_mean_size": 17.8}}}]}